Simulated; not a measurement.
{"formula": "C4H4N2S2", "space_group": "P2_1/c", "property": "refractive index and optical absorption", "method": {"name": "r²SCAN+rVV10 by independent particles, moved to HSE06's gap, without excitons, local fields, phonons or spin–orbit coupling", "program": "dft", "known_error": "In our tests on three crystals of molecules or rare-gas atoms the refractive index was 6 to 9% too high, partly because their relaxed cells are denser than the measured ones."}, "notes": ["Local fields, which are strong in a molecule or a molecular ion, would lower the index most along its bonds, and can halve the birefringence.", "The onsets rest on HSE06's gap, which is too narrow in such crystals, and leave out excitons, which lower a real edge and so take back much of that error, or reverse it. In our two tests, that gap lay 0.3 and 0.4 eV above the measured edge of absorption.", "Coordinates of k are in the reciprocal axes of the conventional cell.", "The remaining notes are on the crystal's structure and ground state.", "In a crystal of molecules, the gap in r²SCAN+rVV10 was typically 35 to 45% narrower than by G₀W₀ in our tests."], "values": {"refractive_index_at_long_wavelengths": 2.01, "electronic_permittivity": 4.05, "refractive_index_at_589_nm": 2.13, "refractive_index_at_589_nm_by_polarisation": {"at 38° from a": 1.68, "along b": 2.17, "at 27° from c": 2.46}, "birefringence_at_long_wavelengths": 0.64, "birefringence_at_589_nm": 0.788, "abbe_number": 10, "onset_of_direct_absorption_at_1_per_μm_eV": 3.37, "onset_above_band_gap_eV": 0.09, "onset_of_direct_absorption_at_10_per_μm_eV": 3.62, "direct_absorption_at_589_nm_per_μm": 0, "efficiency_of_an_ideal_solar_cell_0.5_μm_thick_by_direct_absorption_percent": 1.8}, "structure": {"cell": {"a": 4.195, "b": 14.577, "c": 9.637, "beta": 100.91}, "sites": [["C", "4e", 0.005, 0.1222, 0.3371], ["C", "4e", 0.0635, 0.1944, 0.2461], ["C", "4e", 0.2193, 0.1752, 0.1383], ["C", "4e", 0.2665, 0.0164, 0.1981], ["H", "4e", 0.0157, 0.7367, 0.7367], ["H", "4e", 0.0843, 0.5165, 0.873], ["H", "4e", 0.2732, 0.2267, 0.065], ["H", "4e", 0.4255, 0.077, 0.0299], ["N", "4e", 0.1075, 0.0366, 0.3044], ["N", "4e", 0.3183, 0.0887, 0.1165], ["S", "4e", 0.1776, 0.6358, 0.0244], ["S", "4e", 0.3886, 0.5904, 0.6706]], "relaxed_in": "r²SCAN+rVV10", "starting_structure": "a measured one from the Crystallography Open Database"}, "ground_state": {"method": "r²SCAN+rVV10", "program": "dft", "energy_above_hull_meV_per_atom": 154, "magnetic_order": "none"}, "notes_on_the_results": {"notes": ["Every transition is moved up by 0.79 eV, which makes the least direct gap 3.37 eV, as in HSE06. The band gap in HSE06 is 3.28 eV, and without phonons nothing is absorbed between the two.", "The transition across r²SCAN+rVV10's least direct gap, at a point near k = (0, 0.33, 0), is weak: its Kane energy 2|p|²/m is 0.12 eV, as a mean over polarisations. That is summed over the 2 transitions within about 0.03 eV of the lowest. The first transition at that point whose mean Kane energy is 1 eV or more lies 0.54 eV higher.", "Some polarisation reaches 1 per μm at 3.37 eV, and at 3.54 eV all of them do, a spread of 0.17 eV. The first polarisation lies along c and the last nearly perpendicular to the bc plane, 85° apart.", "Up to 10 eV, the mean ε₂, smoothed by 0.1 eV, has peaks of 6.8 at 4.2 eV, 5.5 at 4.9 eV and 3.1 at 7.7 eV."]}, "run_times": {"this_property": ["HSE06 single point with band energies (48 atoms, 20 k-points, bands at 8 k-points): 55 s on 32 vCPUs (Intel Xeon).", "r²SCAN+rVV10 single point with independent-particle optics (48 atoms, 32 k-points, 214 bands, k·p interpolation between the k-points): 42 s on 16 vCPUs (Intel Xeon).", "r²SCAN+rVV10 single point with independent-particle optics (48 atoms, 32 k-points, 1 k-point for the optics, 72 empty bands): 45 s on 16 vCPUs (Intel Xeon).", "Together these used 53 vCPU-minutes."]}}